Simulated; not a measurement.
{"formula": "InVF4", "space_group": "C2/c", "property": "a calculation that gave no result", "of": {"calculation": "magnetocrystalline anisotropy", "settings": {"functional": "r2SCAN", "self-consistent": false}}, "method": {"name": "magnetocrystalline anisotropy, for the crystal as relaxed in r²SCAN+U (U = 1 eV on V)", "program": "dft"}, "notes": ["The remaining notes are on the crystal's structure and ground state.", "In our tests on five chlorides and bromides, the gap in r²SCAN with a U was up to 1.5 eV too narrow. We have tested no fluoride, whose gap may be several eV too narrow.", "r²SCAN+U can choose the wrong magnetic order, or give one to a crystal that really has none."], "structure": {"cell": {"a": 13.287, "b": 5.118, "c": 5.466, "beta": 107.52}, "sites": [["In", "4e", 0, 0.2329, 0.25], ["V", "4c", 0.25, 0.25, 0], ["F", "8f", 0.1106, 0.3847, 0.9284], ["F", "8f", 0.2089, 0.0555, 0.6817]], "relaxed_in": "r²SCAN+U (U = 1 eV on V)", "starting_structure": "a calculated one from the Alexandria database"}, "ground_state": {"method": "r²SCAN+U", "program": "dft", "energy_above_hull_meV_per_atom": 0, "magnetic_order": "antiferromagnetic"}, "notes_on_the_results": {"notes": ["The anisotropy is not settled, since second variation comes out unstable, and self-consistent runs alone aren't made for an order of so low a symmetry. The finest k-mesh has 100 points, with a smearing of 0.05 eV. An unstable response may be the method's fault, or the calculated collinear order may be no minimum."]}, "run_times": {"this_calculation": ["r²SCAN single point with force-theorem magnetic anisotropy, stopped by an error, 3 runs (12 atoms, 60 k-points, spin-polarised): 23 to 42 s each on 16 vCPUs (AMD EPYC), summing to 98 s.", "r²SCAN single point (12 atoms, 60 k-points, spin-polarised): 45 s on 4 vCPUs (AMD EPYC).", "r²SCAN single point (12 atoms, 100 k-points, spin-polarised): 20 s on 16 vCPUs (AMD EPYC).", "pymatgen, Ewald sums of magnetic dipoles: 1 s on 4 vCPUs (AMD EPYC).", "Together these used 35 vCPU-minutes."]}}